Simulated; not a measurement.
{"material": "amorphous SiO₂/largely crystalline HfO₂ with an oxide layer of 75% Ho and 25% U", "family": "dipole layers between amorphous silica and largely crystalline hafnia", "design": {"dopant": "U", "codopant": "Ho", "share": 75}, "added_cations_1e14_per_cm2": {"Ho": 5.44, "U": 1.81}, "method": "Learned potentials made this structure. NEP89 quenched the two films, and PET-MAD relaxed them, and then, with every mass set to 25 u, melted the middle of the stack at 5000 K, held it at 3200 K for 4.5 ps, cooled it to 1400 K in 9 ps and then to 100 K, and relaxed it. r²SCAN in our DFT code at 500 eV (PAW, Γ point, dipole correction) then relaxed it for up to 12 steps, towards 0.12 eV/Å. Atoms tagged 0 stayed where the potentials put them, and those tagged 2 moved as one body. The undoped stacks' and crystalline oxides' values were calculated beforehand in our DFT code, with the same PAW files. A threshold shift is the vacuum step of a blank, which is the same stack with a layer of HfO₂, less this stack's. The learned potential is poor for open 4f shells, so it melted Y in place of Ho, and only the DFT relaxation tells the two apart. There Ho is trivalent, with its 4f electrons held in the core, so their levels are left out of the gap.", "check_against_measurements": "This method missed its check: for six elements, differences between mean shifts were 0.32 V off, where 0.25 was allowed and predicting no change gives 0.44. That supports a large change's direction, and not its size. The other quantities are unchecked. No measured shift was compared for Ho. No measured shift was compared for U.", "limits": "There is no silicon channel, gate metal or fixed charge, and the layer was put at the interface by hand. The potentials have no explicit long-range electrostatics. PET-MAD's energies favour large dipoles more than r²SCAN's do, so it probably exaggerates differences between layers. The slab's free faces can set its gap. The melt's height is fixed by an assumed volume for each oxide, which the added thickness mostly repeats.", "note": "This is one small glass. Its step scatters from glass to glass by 0.6 to 1.2 V, depending on the layer, so only the mean of many is a prediction. A state's shares are as our DFT code divides it among the atoms, and another division would give other shares.", "caution": "Some of these results are doubtful; see the notes after them.", "zero_of_the_shifts": "The blank only adds HfO₂ to HfO₂, which should shift nothing, yet its vacuum step lies 0.26 ± 0.05 V from that of the stack with no layer, for an unknown cause. So the zero of these shifts is unsure by about that much, and those from the blank were mostly more negative than the measured ones. This layer's mean shift is negative from the blank and positive from the stack with no layer, so the calculation doesn't show which way it moves a threshold.", "threshold_shift_of_all_cells_V": {"mean": -0.225, "standard_error": 0.073, "cells": 126, "mean_from_the_stack_with_no_layer": 0.042}, "r2SCAN": {"vacuum_step_hafnia_less_silica_eV": -2.236, "slab_gap_eV": 1.867, "highest_filled_state_shares": {"O": 0.95, "Si": 0.04, "Hf": 0.0, "U": 0.0, "Ho": 0.01}, "lowest_empty_state_shares": {"O": 0.09, "Si": 0.0, "Hf": 0.0, "U": 0.9, "Ho": 0.0}, "threshold_shift_V": 0.609, "largest_force_left_eV_per_angstrom": 0.977, "dopants": {"Ho": {"effective_coordination_number": 5.58, "oxygen_bond_angstrom": 2.264, "share_of_its_oxygens_on_Si": 0.5, "share_of_its_oxygens_on_Hf": 0.46}, "U": {"effective_coordination_number": 3.48, "oxygen_bond_angstrom": 1.953, "share_of_its_oxygens_on_Si": 0.12, "share_of_its_oxygens_on_Hf": 0.25}}, "Si_O_Si_bridges": 41, "oxygens_on_one_Si": 14, "O_O_bonds": 0}, "structure_from_the_learned_potentials": {"cell_angstrom": [10.5, 10.5, 30.0], "elements": "O O O Si O Si Si Si O O O O O O Si O Si Si O O O O O O Si O Si O O Si Si Si O Si O O O Si Si O O O O O O O O Si O O O Si O Si O O O O O O Si O Si O Si O Si O Si O Si O O O O O O O Hf O O O O O O Hf Hf Hf O Hf O Hf O O Hf O O O O O O O O O O Hf O O Hf O O O O Hf O Hf Hf O O O O Hf O Hf O O Hf O O O Hf Hf O O Hf Hf Hf Hf O Hf Hf O O Hf O O O U U Ho Ho Ho O O O Ho O O O O O O O O Ho Ho O", "tags": "10100011111111100111100011000101010111110011101110101110000000100111000011211211212212221111122212121121122211221111222221211221111121222221222111111111111111111111111", "positions_angstrom": [[6.438, 8.226, 11.455], [4.009, 0.845, 5.977], [1.691, 2.514, 12.458], [4.506, 9.771, 6.092], [3.148, 3.468, 6.444], [2.521, 4.906, 7.04], [3.348, 5.154, 10.027], [9.14, 2.964, 9.51], [7.589, 0.357, 11.694], [8.411, 7.199, 13.054], [6.636, 3.283, 15.503], [0.434, 0.337, 14.554], [0.271, 4.726, 12.707], [5.382, 8.712, 16.389], [7.024, 1.889, 11.505], [4.399, 2.02, 8.337], [7.486, 9.611, 6.283], [4.305, 2.205, 9.953], [6.04, 9.368, 18.768], [3.171, 1.225, 10.64], [5.531, 5.875, 16.368], [7.993, 0.663, 6.142], [10.472, 0.589, 6.526], [8.596, 8.468, 5.869], [7.278, 9.522, 10.83], [6.738, 5.845, 11.33], [9.773, 7.464, 6.425], [3.448, 8.718, 5.38], [9.188, 4.302, 8.554], [2.577, 1.158, 12.127], [3.411, 1.947, 7.039], [7.063, 6.297, 12.889], [0.634, 7.739, 5.535], [0.19, 3.202, 12.07], [2.069, 1.305, 7.698], [1.734, 10.262, 12.342], [2.497, 9.279, 14.71], [0.057, 1.469, 15.651], [9.311, 7.673, 14.358], [7.955, 2.868, 10.606], [2.666, 6.396, 6.332], [0.243, 10.16, 8.922], [8.618, 9.002, 10.076], [3.995, 3.718, 10.409], [9.555, 2.611, 13.006], [9.349, 5.873, 6.352], [6.029, 9.976, 9.874], [1.213, 9.681, 13.772], [0.427, 7.932, 10.535], [8.902, 1.745, 8.42], [5.67, 1.836, 10.664], [9.834, 4.478, 7.066], [4.258, 6.339, 10.762], [6.294, 3.658, 13.974], [10.482, 2.969, 10.456], [1.863, 9.152, 7.221], [10.144, 7.732, 8.002], [6.03, 9.548, 5.51], [9.42, 3.087, 6.26], [0.948, 4.583, 7.214], [9.185, 1.55, 6.82], [3.348, 5.159, 8.398], [5.758, 6.951, 10.615], [7.209, 9.273, 7.846], [2.166, 7.961, 6.106], [6.61, 2.427, 12.983], [10.116, 8.687, 9.396], [7.429, 4.828, 13.616], [1.078, 0.036, 7.582], [4.611, 9.432, 7.689], [5.838, 8.989, 8.644], [5.655, 7.423, 9.032], [2.896, 4.595, 19.931], [5.356, 6.196, 18.932], [1.677, 4.305, 24.567], [3.183, 0.731, 20.68], [8.801, 2.213, 19.831], [4.116, 0.796, 24.617], [10.012, 0.756, 18.98], [8.91, 9.82, 20.024], [1.712, 2.559, 22.61], [8.097, 7.464, 20.492], [1.676, 0.805, 24.564], [6.929, 7.8, 24.568], [0.656, 0.722, 20.791], [5.554, 4.299, 23.094], [0.305, 4.302, 23.092], [8.222, 6.048, 24.192], [3.115, 7.45, 16.983], [7.015, 2.757, 20.466], [6.164, 2.642, 18.565], [1.691, 6.058, 20.488], [8.039, 4.635, 20.109], [4.119, 4.298, 24.618], [5.553, 0.798, 23.095], [9.366, 0.801, 24.62], [5.604, 9.587, 13.656], [1.714, 9.55, 22.61], [6.372, 0.614, 16.121], [9.369, 4.3, 24.617], [0.638, 2.59, 18.935], [0.582, 7.883, 21.009], [9.685, 2.553, 22.802], [9.027, 1.926, 15.536], [0.13, 6.048, 19.09], [8.22, 9.548, 24.193], [9.69, 9.553, 22.804], [4.437, 2.548, 22.804], [7.057, 9.358, 20.532], [0.541, 4.251, 20.977], [6.964, 6.051, 22.608], [9.688, 6.051, 22.798], [3.607, 0.936, 16.099], [7.571, 2.242, 16.911], [5.668, 7.868, 21.022], [9.755, 4.1, 19.171], [8.219, 2.55, 24.194], [4.438, 9.547, 22.802], [6.965, 9.545, 22.611], [6.928, 4.302, 24.564], [1.678, 7.799, 24.561], [7.388, 9.328, 16.796], [1.714, 6.047, 22.605], [9.67, 7.913, 19.355], [8.86, 3.752, 17.442], [4.439, 6.048, 22.801], [0.302, 0.804, 23.094], [6.149, 0.823, 20.806], [3.274, 9.705, 18.533], [5.678, 4.252, 20.987], [2.031, 9.549, 20.442], [2.072, 2.573, 20.333], [9.37, 7.798, 24.614], [8.51, 8.038, 17.806], [0.305, 7.799, 23.089], [5.557, 7.797, 23.094], [2.969, 6.047, 24.19], [2.968, 2.55, 24.193], [4.118, 7.797, 24.618], [6.604, 6.062, 20.504], [2.97, 9.547, 24.192], [6.962, 2.548, 22.611], [6.925, 0.799, 24.564], [4.436, 7.936, 18.373], [1.909, 5.341, 10.632], [3.334, 4.474, 16.229], [3.639, 1.257, 13.383], [4.235, 6.201, 15.137], [4.698, 10.38, 14.944], [2.92, 3.0, 14.672], [9.532, 4.151, 14.615], [1.883, 9.386, 16.905], [9.829, 6.329, 15.044], [5.749, 6.784, 13.7], [2.963, 7.629, 19.959], [1.115, 6.622, 12.04], [2.82, 6.346, 13.918], [8.507, 8.785, 15.214], [3.357, 2.439, 18.755], [8.334, 0.467, 17.726], [0.476, 0.71, 17.045], [0.208, 8.385, 13.624], [0.667, 9.341, 18.822], [0.868, 2.856, 15.368], [4.678, 0.821, 19.024], [4.327, 4.278, 18.194], [4.754, 4.158, 13.926]]}, "structure_after_r2SCAN": {"cell_angstrom": [10.5, 10.5, 30.0], "elements": "O O O Si O Si Si Si O O O O O O Si O Si Si O O O O O O Si O Si O O Si Si Si O Si O O O Si Si O O O O O O O O Si O O O Si O Si O O O O O O Si O Si O Si O Si O Si O Si O O O O O O O Hf O O O O O O Hf Hf Hf O Hf O Hf O O Hf O O O O O O O O O O Hf O O Hf O O O O Hf O Hf Hf O O O O Hf O Hf O O Hf O O O Hf Hf O O Hf Hf Hf Hf O Hf Hf O O Hf O O O U U Ho Ho Ho O O O Ho O O O O O O O O Ho Ho O", "tags": "10100011111111100111100011000101010111110011101110101110000000100111000011211211212212221111122212121121122211221111222221211221111121222221222111111111111111111111111", "positions_angstrom": [[6.546, 8.122, 11.438], [4.009, 0.845, 5.977], [1.54, 2.306, 12.286], [4.506, 9.771, 6.092], [3.148, 3.468, 6.444], [2.521, 4.906, 7.04], [3.412, 5.113, 10.018], [9.097, 2.969, 9.484], [7.678, 0.305, 11.649], [8.573, 6.951, 12.82], [6.61, 3.217, 15.406], [0.408, 0.195, 14.246], [0.489, 4.501, 12.808], [5.4, 8.586, 15.868], [7.055, 1.814, 11.47], [4.399, 2.02, 8.337], [7.486, 9.611, 6.283], [4.357, 2.177, 9.944], [6.021, 9.112, 18.381], [3.221, 1.214, 10.609], [5.538, 5.836, 16.197], [7.993, 0.663, 6.142], [10.472, 0.589, 6.526], [8.596, 8.468, 5.869], [7.326, 9.459, 10.815], [6.78, 5.735, 11.174], [9.773, 7.464, 6.425], [3.448, 8.718, 5.38], [9.188, 4.302, 8.554], [2.581, 1.088, 12.068], [3.411, 1.947, 7.039], [7.154, 6.142, 12.72], [0.634, 7.739, 5.535], [0.13, 3.093, 12.023], [2.069, 1.305, 7.698], [1.87, 10.116, 12.178], [2.522, 9.108, 14.513], [0.145, 1.333, 15.385], [9.376, 7.507, 14.154], [7.918, 2.855, 10.575], [2.666, 6.396, 6.332], [0.243, 10.16, 8.922], [8.664, 8.944, 10.067], [4.121, 3.706, 10.392], [9.433, 2.619, 12.918], [9.349, 5.873, 6.352], [6.039, 9.91, 9.914], [1.258, 9.533, 13.56], [0.5, 7.879, 10.482], [8.902, 1.745, 8.42], [5.707, 1.744, 10.627], [9.834, 4.478, 7.066], [4.281, 6.316, 10.759], [6.282, 3.574, 13.871], [10.438, 3.005, 10.41], [1.863, 9.152, 7.221], [10.144, 7.732, 8.002], [6.03, 9.548, 5.51], [9.42, 3.087, 6.26], [0.948, 4.583, 7.214], [9.185, 1.55, 6.82], [3.348, 5.159, 8.398], [5.79, 6.903, 10.577], [7.209, 9.273, 7.846], [2.166, 7.961, 6.106], [6.582, 2.301, 12.944], [10.156, 8.668, 9.385], [7.46, 4.703, 13.505], [1.078, 0.036, 7.582], [4.611, 9.432, 7.689], [5.838, 8.989, 8.644], [5.655, 7.423, 9.032], [2.867, 4.391, 19.531], [5.298, 5.882, 18.68], [1.694, 4.078, 24.211], [3.169, 0.561, 20.331], [8.743, 2.008, 19.34], [4.133, 0.569, 24.261], [10.009, 0.524, 18.629], [8.919, 9.593, 19.7], [1.73, 2.332, 22.254], [8.09, 7.244, 20.114], [1.693, 0.578, 24.207], [6.946, 7.573, 24.212], [0.639, 0.501, 20.454], [5.571, 4.072, 22.738], [0.323, 4.075, 22.735], [8.239, 5.822, 23.835], [3.166, 7.294, 16.754], [6.989, 2.526, 20.102], [6.114, 2.449, 18.249], [1.648, 5.829, 20.14], [8.033, 4.394, 19.749], [4.136, 4.071, 24.262], [5.571, 0.571, 22.738], [9.384, 0.574, 24.263], [5.363, 9.763, 13.18], [1.732, 9.323, 22.253], [6.427, 0.496, 15.79], [9.387, 4.073, 24.261], [0.616, 2.377, 18.597], [0.561, 7.656, 20.658], [9.702, 2.326, 22.445], [9.096, 1.764, 15.36], [0.114, 5.834, 18.73], [8.237, 9.321, 23.837], [9.707, 9.326, 22.448], [4.454, 2.321, 22.448], [7.052, 9.145, 20.15], [0.533, 4.032, 20.628], [6.981, 5.824, 22.252], [9.705, 5.824, 22.442], [3.645, 0.425, 16.248], [7.585, 2.038, 16.679], [5.665, 7.648, 20.646], [9.75, 3.902, 18.801], [8.236, 2.323, 23.838], [4.456, 9.32, 22.445], [6.982, 9.318, 22.254], [6.946, 4.075, 24.208], [1.695, 7.572, 24.205], [7.363, 9.146, 16.444], [1.732, 5.82, 22.249], [9.656, 7.702, 18.973], [8.913, 3.677, 17.038], [4.456, 5.821, 22.445], [0.32, 0.577, 22.738], [6.121, 0.587, 20.432], [3.292, 9.417, 18.393], [5.688, 4.019, 20.662], [2.012, 9.34, 20.126], [2.056, 2.377, 19.978], [9.387, 7.571, 24.258], [8.463, 7.828, 17.456], [0.323, 7.572, 22.733], [5.574, 7.57, 22.738], [2.987, 5.82, 23.834], [2.986, 2.323, 23.836], [4.136, 7.57, 24.262], [6.63, 5.818, 20.167], [2.987, 9.32, 23.836], [6.979, 2.322, 22.255], [6.943, 0.572, 24.208], [4.434, 7.658, 18.221], [1.978, 5.17, 10.663], [3.326, 4.456, 15.877], [3.504, 1.393, 13.382], [4.269, 6.18, 14.932], [4.635, 10.334, 14.712], [2.588, 3.546, 13.968], [9.478, 4.022, 14.631], [2.013, 9.258, 16.675], [9.877, 6.206, 14.923], [5.87, 6.682, 13.563], [2.962, 7.359, 19.723], [1.073, 6.478, 11.936], [2.816, 6.12, 13.679], [8.505, 8.644, 14.88], [3.335, 2.245, 18.397], [8.335, 0.223, 17.419], [0.536, 0.509, 16.75], [0.277, 8.216, 13.45], [0.677, 9.119, 18.477], [0.92, 2.74, 15.139], [4.626, 0.611, 18.609], [4.318, 4.04, 17.805], [4.785, 4.143, 13.743]]}, "notes_on_the_results": {"known_limit": "Where our DFT code holds a lanthanide's 4f shell in the core, it uses pslibrary's PAW files with an added f projector. That projector was set by agreement with VASP, so a repeat in VASP isn't wholly independent. "}, "run_times": ["melt and quench of 2 cells with the learned potential PET-MAD, 64 runs (167 atoms): 2,405 to 5,706 s each on 4 vCPUs (AMD EPYC, Intel Xeon).", "r²SCAN relaxation in our DFT code, 128 runs (167 atoms): 357 to 2,439 s each on 16 vCPUs (AMD EPYC, Intel Xeon).", "HSE06 single point in our DFT code, 4 runs (167 atoms): 671 to 1,507 s each on 16 vCPUs (AMD EPYC, Intel Xeon)."]}